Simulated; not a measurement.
{"formula": "Sr3Rh", "space_group": "Cmcm", "property": "Bader charges", "method": {"name": "r²SCAN+rVV10, with Bader's analysis of the density", "program": "our DFT code", "known_error": "In our tests on over 100 crystals, our DFT code's and VASP's mean charges of an element differed by 0.01 e in the median, and by about 0.3 e at most, in perchlorates, where our DFT code's match a calculation with all the electrons."}, "notes": ["A Bader charge is not an oxidation state: in a salt it's usually smaller, and in an alloy it also counts how the atoms share the space.", "Our own script averages the atoms' charges, and gives any maximum of the density on a bond between two like atoms of a non-metal or metalloid to those atoms.", "Electrons between the atoms, as in an electride, count as an atom's unless the density has a maximum there."], "structure": {"cell": {"a": 4.236, "b": 13.753, "c": 10.06}, "sites": [["Sr", "4c", 0, 0.0897, 0.25], ["Sr", "8f", 0, 0.3485, 0.073], ["Rh", "4c", 0, 0.7432, 0.25]], "relaxed_in": "r²SCAN+rVV10", "starting_structure": "a calculated one from the Open Quantum Materials Database"}, "values": {"mean_charges_e": {"Sr": 0.87, "Rh": -2.61}, "mean_basin_volumes_Å3": {"Sr": 31.5, "Rh": 52.0}}, "ground_state": {"method": "r²SCAN+rVV10", "program": "our DFT code", "energy_above_hull_meV_per_atom": 11, "magnetic_order": "none"}, "run_times": {"this_property": ["Our DFT code, r²SCAN+rVV10 single point with Bader charges (8 atoms, 288 k-points): 40 s on 4 vCPUs (AMD EPYC)."]}}